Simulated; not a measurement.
{"title": "Selective deposition: binding and first reactions of Si(NCO)₄ [tetrakis(isocyanato)silane] on amorphous SiO₂ with 4.1 OH per nm²", "notation": "A star marks what is bound to the surface. NCO is isocyanato.", "series": [{"series": "Selective deposition: Si(NCO)₄ [tetrakis(isocyanato)silane] on each surface", "what_changes": "the surface"}, {"series": "Selective deposition: each precursor on amorphous SiO₂ with 4.1 OH per nm²", "what_changes": "the precursor"}], "method": {"slab": "The slab was cut from a glass that the learned potential PET-MAD-S 1.6 quenched from the melt, and that r²SCAN+rVV10 relaxed to zero stress. Its lower part is held, and the cut bonds there are capped with H or OH. That potential chose which silanols to condense, and annealed the top, and r²SCAN+rVV10 then chose among several forms. For this record DFT relaxed all but the 34 held atoms of the slab's 101 (Si₂₉H₁₂O₆₀), in a periodic cell of 12.05 by 12.04 Å at 91° (1.45 nm²) that is 32.5 Å high.", "dft": "Plane-wave PAW DFT, with a cutoff of 540 eV (around which the plane waves fade out), the Γ point alone, Gaussian smearing of 0.01 eV and a dipole correction. Each gas is one molecule in a box, at the same cutoff. Structures were converged on r²SCAN+rVV10's own forces, to 0.03 eV/Å unless a doubt says otherwise, by our optimiser, in which a learned potential only chooses the next point. Each energy is then a single point with a search for lower electronic states, magnetic ones included. The values in HSE06-D3(BJ), optB88-vdW, rev-vdW-DF2 and ωB97M-V are such single points on r²SCAN+rVV10's structures, and not those methods' own minima or saddles.", "search_for_poses": "Poses of the whole molecule were proposed by the learned potential PET-MAD-S 1.6.0 and another learned potential, from 240 starts and by brief heating. DFT relaxed 7 of the lowest. The bound state is the lowest that stayed whole, of those and of the reactions' own starts, and a lower one may exist.", "search_for_reactions": "The sorts of reaction were chosen by rule, from the molecule's groups and the face's sites. Each was searched with the potential PET-MAD (PET-MAD-S 1.6, learned from r²SCAN without spin), with D3(BJ) added, from many docked starts at a few sites of each kind and from the lowest poses, by climbing from half-made bonds and by driving them. A second search with a learned potential proposed further paths. DFT followed the likeliest paths of the likeliest sorts, going by their tops and by how firmly their products are held. A product is its own path's, and a lower one may lie at another site. A saddle has a negative curvature in DFT, and was followed down on both sides. No barrier was searched for between the gas, the bound state and a path's own start. A lower path, or another reaction altogether, may exist.", "warnings": "The optimiser's points go through the program's interface for dynamics, which can warn of a trajectory's energy whenever the search jumps to an unrelated structure. A real change of electronic state at a given structure shows against its single point, and is then listed as a doubt.", "states": "All of these are r²SCAN+rVV10's, unless a key names another method. An atom's number is its place in the cell, and a bonded neighbour is any atom within about 1.3 times the sum of the covalent radii, which at a saddle can be a mere contact. Energies count from the surface before the step, with any arriving gas far away. An imaginary wavenumber is from DFT's curvature along a direction that the optimiser's model gave, so its size is a lower limit. A slab's gap and edges are those of the whole thin slab at its k-points, surface states and underside included, so they aren't the material's own. Where a molecule has no bound empty level, its LUMO is a state of its box. The dipole is the whole cell's, and is positive where its positive end is on top. Lists of vibrations hold the other atoms still, and so can give a smaller imaginary one. Positions are those of the molecule and the atoms that hold it, with the vacuum along +z."}, "known_errors": ["This method's transition states missed our check against measurements: r²SCAN+rVV10 put 18 of 19, mostly of small molecules on silicon and metals, lower against the gas than experiments do, and was off by 0.38 eV on average (76% of their mean size, or 3.7 decades in a rate at 250 °C), and rev-vdW-DF2 by 0.30 eV (59%). A second check judged r²SCAN+rVV10's mean errors by pass marks that we fixed beforehand. Its measurements are mostly of small molecules, and its desorptions mostly of weakly bound ones, near 200 K. The 55 free-energy barriers to desorption from metals were 22% off, mostly too high, which passes, but is no better than guessing one value for all (rev-vdW-DF2 was 30% off, mostly too low, and misses). Without Au and Ag r²SCAN+rVV10's error is 32%, which would miss. The 31 on bare oxides and graphite were 18% off, which passes (rev-vdW-DF2 was 29% off, and misses). The 20 prefactors of desorption were 1.5 decades off, mostly too high, which only just passes, but is no better than guessing one value for all. The 16 free-energy barriers to a first reaction on metals were 26% off, mostly too low, which misses (rev-vdW-DF2 was 26% off, mostly too low, and misses). The 14 free-energy barriers to a layer's decomposition on metals were 51% off, mostly too high, which misses, and is no better than guessing one value for all (rev-vdW-DF2 was 50% off, and misses). The worst was four times too high, in a perfect layer that left its fragments no free site, and 3 more layers gave no value. The 10 chances that a precursor reacts at a collision were 4.2 decades off, too high in 8, which misses, and is no better than guessing one value for all (rev-vdW-DF2 was 4.0 decades off, too high in 8, and misses). About half of those references are our estimates from the dose that saturates a face, whereas the calculation is for its best site. The 12 chances that H₂ or CH₄ reacts at a collision with a metal were 1.6 decades off, too high in 12, which passes (rev-vdW-DF2 was 1.0 decades off, too high in 10, and passes). The 43 full layers' densities were 27% off, which misses. On metals the outcome was right for 42 of 43 molecules that react on heating, and 18 of 27 that leave whole, which misses. Another 5 of its slowest cases hadn't ended. No rate was checked for a precursor of Mo, Ru or Hf, on a native oxide, or for any precursor on a layer.", "In r²SCAN+rVV10, 39 bound states moved by 0.02 eV on average (1% of the binding), and by 0.2 eV at most. The tops of 34 fastest reactions moved by 0.11 eV (11% of the barrier): four were lower by 0.1 to 0.5 eV, and three were higher, the worst by 0.8 and 1.2 eV. Once a slower reaction's top fell by 0.5 eV, which made it the fastest. Both searches share their potentials and their rules for sites, so they can miss the same path.", "Outside the rates, energies are electronic ones, extrapolated to no smearing, with no zero-point, thermal or entropy terms and no spin–orbit coupling. They hold for this slab and coverage, and the slab's size wasn't varied for this case.", "The face is one ideal slab, without steps, defects or impurities other than any that its description names, and it carries one such molecule in each cell.", "These are calculated steps on ideal slabs, and no forecast of whether or where a film grows, even where the methods agree. A rule that we built on such steps called 22 of 50 published cases of selective deposition rightly (44%), where always saying “no selectivity” gets 25.", "The SiO₂ slab isn't in its lowest form. The values here count from the slab as it was prepared, unless they say otherwise."], "doubts": ["This is one patch of 1.5 nm² of one glass, whose sites differ from each other and from other patches'. It has strained small rings, and hollows about 5 Å deep."], "binding": {"reference": "The binding counts from another form of the surface, 0.02 eV below the prepared one in r²SCAN+rVV10, which was met in this search, so that the surface's own rearrangement isn't taken for binding. “The surface alone” below is that form, whose levels and dipole can differ from the prepared one's.", "value": {"quantity": "adsorption energy, which is negative where it binds. With its sign turned it's the barrier to desorption, if none lies in the way of adsorption", "eV": {"r²SCAN+rVV10": -1.14, "HSE06-D3(BJ)": -1.2, "optB88-vdW": -1.31, "rev-vdW-DF2": -0.95, "ωB97M-V": -1.2}, "agreement": "The slab's 5 methods with dispersion agree on the sign, and span 0.36 eV, or 32% of r²SCAN+rVV10's value."}, "relaxed_poses_above_the_lowest_in_r²SCAN+rVV10_eV": "0.00, 0.07, 0.07, 0.07, 0.16, 0.16, 0.17. These are the relaxations' own energies, before any search for a lower magnetic state.", "held_by": "2 hydrogen bonds between its O and the face's H", "shortest_distances_Å": {"its O to the face's H": 1.94}, "states": {"the surface alone": {"bonded_neighbours_Å": {"H93": "O92 0.96", "H99": "O98 0.96"}, "bader_charges_e": {"H93": 0.61, "H99": 0.62}, "gap_eV": {"r²SCAN+rVV10": 6.19, "HSE06-D3(BJ)": 7.32}, "band_edges_from_the_vacuum_eV": {"r²SCAN+rVV10": {"highest_filled": -7.92, "lowest_empty": -1.73}, "HSE06-D3(BJ)": {"highest_filled": -8.87, "lowest_empty": -1.55}}, "dipole_e_Å": -0.34}, "the free molecule": {"bonded_neighbours_Å": {"Si102": "N111 1.68, N114 1.68, N108 1.68, N105 1.69", "O103": "C104 1.16", "O109": "C110 1.16"}, "bader_charges_e": {"Si102": 3.31, "O103": -1.17, "O109": -1.17}, "homo_lumo_gap_eV": {"r²SCAN+rVV10": 6.81, "HSE06-D3(BJ)": 7.68}}, "the bound molecule": {"bonded_neighbours_Å": {"H93": "O92 0.96", "H99": "O98 0.96", "Si102": "N108 1.68, N114 1.69, N105 1.69, N111 1.70", "O103": "C104 1.17", "O109": "C110 1.17"}, "bader_charges_e": {"H93": 0.65, "H99": 0.64, "Si102": 3.3, "O103": -1.19, "O109": -1.2, "sum over the atoms from the gas": 0.0}, "gap_eV": {"r²SCAN+rVV10": 6.16, "HSE06-D3(BJ)": 7.1}, "dipole_e_Å": -0.47}}, "vibrations": {"method": "r²SCAN+rVV10, harmonic, with imaginary wavenumbers written as negative", "moving_atoms": "C4H2N4O4Si", "zero_point_energy_less_the_reactants_eV": 0.06, "wavenumbers_per_cm": [3694, 3684, 2422, 2362, 2353, 2341, 1496, 1477, 1474, 1465, 847, 829, 778, 741, 711, 644, 632, 620, 618, 614, 610, 606, 606, 505, 411, 384, 353, 320, 306, 249, 237, 132, 113, 110, 94, 93, 77, 66, 60, 48, 44, 36, 22, 16, -9]}, "positions_Å": "O92 -0.70 0.75 15.75; H93 -0.23 1.57 15.94; O98 7.30 2.83 16.08; H99 7.32 2.51 16.99; Si102 3.97 5.56 16.11; O103 6.22 3.42 18.65; C104 5.52 4.11 18.02; N105 4.78 4.82 17.41; O106 5.10 8.99 17.40; C107 4.55 8.10 16.90; N108 3.92 7.22 16.36; O109 1.05 3.01 16.09; C110 1.72 3.96 16.08; N111 2.38 4.97 16.06; O112 4.56 3.78 12.77; C113 4.64 4.46 13.71; N114 4.77 5.18 14.67"}, "reactions": [{"sort": "exchange of its NCO with the face's O–H", "equation": "O–H* + Si(NCO)₄ → O–Si(NCO)₃* + HNCO", "reacting_bonds": {"where_the_path's_search_began": "at an OH bonded to one Si, whose proton is passed on by an OH bonded to one Si", "bonds_to_form": ["H97–N105", "Si102–O98", "H99–O96"], "bonds_to_break": ["O96–H97", "Si102–N105", "O98–H99"]}, "outcome": "One saddle was found on the path.", "reference": "Its energies count from the prepared surface, unlike the binding's. A barrier from the bound molecule, and the rates, take each state from its own form of the surface, and the plain difference of the two states' energies is 0.02 eV larger.", "values": [{"quantity": "barrier, from the bound molecule to the highest saddle", "eV": {"r²SCAN+rVV10": 1.37, "HSE06-D3(BJ)": 1.44, "optB88-vdW": 1.5, "rev-vdW-DF2": 1.27, "ωB97M-V": 1.57}, "agreement": "The slab's 5 methods with dispersion span 0.30 eV, or 22% of r²SCAN+rVV10's value."}, {"quantity": "energy of the highest saddle, from the reactants apart", "eV": {"r²SCAN+rVV10": 0.23, "HSE06-D3(BJ)": 0.24, "optB88-vdW": 0.18, "rev-vdW-DF2": 0.32, "ωB97M-V": 0.37}, "agreement": "The slab's 5 methods with dispersion agree on the sign, and span 0.19 eV, or 83% of r²SCAN+rVV10's value."}, {"quantity": "reaction energy with all the products on the surface, from the reactants apart", "eV": {"r²SCAN+rVV10": -1.06, "HSE06-D3(BJ)": -1.05, "optB88-vdW": -1.17, "rev-vdW-DF2": -0.91, "ωB97M-V": -1.07}, "agreement": "The slab's 5 methods with dispersion agree on the sign, and span 0.26 eV, or 25% of r²SCAN+rVV10's value."}, {"quantity": "reaction energy with the by-product in the gas, from the reactants apart", "eV": {"r²SCAN+rVV10": -0.47, "HSE06-D3(BJ)": -0.48, "optB88-vdW": -0.56, "rev-vdW-DF2": -0.39, "ωB97M-V": -0.51}, "agreement": "The slab's 5 methods with dispersion agree on the sign, and span 0.17 eV, or 36% of r²SCAN+rVV10's value."}, {"quantity": "desorption energy of the by-product, which includes the surface's relaxation afterwards, with no barrier searched for", "eV": {"r²SCAN+rVV10": 0.59, "HSE06-D3(BJ)": 0.58, "optB88-vdW": 0.6, "rev-vdW-DF2": 0.52, "ωB97M-V": 0.55}, "agreement": "The slab's 5 methods with dispersion agree on the sign, and span 0.08 eV, or 14% of r²SCAN+rVV10's value."}], "states": [{"state": "the path's start", "is": "a minimum", "energy_eV": -0.57, "lengths_Å": {"H97–N105": 2.52, "Si102–O98": 3.33, "H99–O96": 1.59, "O96–H97": 0.96, "Si102–N105": 1.69, "O98–H99": 0.99}, "bonded_neighbours_Å": {"O96": "H97 0.96, Si72 1.64", "H97": "O96 0.96", "O98": "H99 0.99, Si74 1.60", "H99": "O98 0.99", "Si102": "N108 1.68, N114 1.69, N105 1.69, N111 1.70", "N105": "C104 1.21, Si102 1.69"}, "bader_charges_e": {"O96": -1.43, "H97": 0.62, "O98": -1.51, "H99": 0.67, "Si102": 3.3, "N105": -1.78, "sum over the atoms from the gas": 0.0}, "gap_eV": {"r²SCAN+rVV10": 6.3, "HSE06-D3(BJ)": 7.21}, "dipole_e_Å": -0.45}, {"state": "the saddle", "is": "a saddle", "energy_eV": 0.23, "lengths_Å": {"H97–N105": 1.34, "Si102–O98": 1.8, "H99–O96": 1.03, "O96–H97": 1.14, "Si102–N105": 1.82, "O98–H99": 1.48}, "angles_deg": {"O96–H97–N105": 156, "Si102–N105–H97": 115, "N105–Si102–O98": 85, "H99–O98–Si102": 115, "H97–O96–H99": 92, "O98–H99–O96": 149}, "imaginary_wavenumber_per_cm": 421, "bonded_neighbours_Å": {"O96": "H99 1.03, H97 1.14, Si72 1.65", "H97": "O96 1.14, N105 1.34", "O98": "Si74 1.61, Si102 1.80", "H99": "O96 1.03", "Si102": "N111 1.74, N108 1.74, N114 1.79, N105 1.82, O98 1.80", "N105": "C104 1.23, H97 1.34, Si102 1.82"}, "bader_charges_e": {"O96": -1.44, "H97": 0.62, "O98": -1.62, "H99": 0.67, "Si102": 3.31, "N105": -1.65}, "gap_eV": {"r²SCAN+rVV10": 5.18, "HSE06-D3(BJ)": 6.11}, "dipole_e_Å": -0.81}, {"state": "the path's end", "is": "a minimum", "energy_eV": -1.06, "lengths_Å": {"H97–N105": 1.03, "Si102–O98": 1.63, "H99–O96": 0.97, "O96–H97": 1.78, "Si102–N105": 3.68, "O98–H99": 1.86}, "bonded_neighbours_Å": {"O96": "H99 0.97, Si72 1.63", "H97": "N105 1.03", "O98": "Si74 1.63, Si102 1.63", "H99": "O96 0.97", "Si102": "O98 1.63, N114 1.67, N111 1.69, N108 1.70", "N105": "H97 1.03, C104 1.20"}, "bader_charges_e": {"O96": -1.46, "H97": 0.56, "O98": -1.67, "H99": 0.63, "Si102": 3.31, "N105": -1.44}, "gap_eV": {"r²SCAN+rVV10": 6.13, "HSE06-D3(BJ)": 7.1}, "dipole_e_Å": -0.41}, {"state": "the surface after the step", "is": "a minimum", "lengths_Å": {"Si102–O98": 1.62, "H99–O96": 0.96, "O98–H99": 2.07}, "bonded_neighbours_Å": {"O96": "H99 0.96, Si72 1.63", "O98": "Si102 1.62, Si74 1.62", "H99": "O96 0.96", "Si102": "O98 1.62, N114 1.68, N111 1.69, N108 1.70"}, "bader_charges_e": {"O96": -1.45, "O98": -1.68, "H99": 0.61, "Si102": 3.32}, "gap_eV": {"r²SCAN+rVV10": 6.33, "HSE06-D3(BJ)": 7.28}, "band_edges_from_the_vacuum_eV": {"r²SCAN+rVV10": {"highest_filled": -8.04, "lowest_empty": -1.71}, "HSE06-D3(BJ)": {"highest_filled": -8.79, "lowest_empty": -1.52}}, "dipole_e_Å": -0.29}, {"state": "the leaving gas", "is": "a molecule of CHNO", "lengths_Å": {"H97–N105": 1.01}, "bonded_neighbours_Å": {"H97": "N105 1.01", "N105": "H97 1.01, C104 1.21"}, "bader_charges_e": {"H97": 0.47, "N105": -1.35}, "homo_lumo_gap_eV": {"r²SCAN+rVV10": 7.01, "HSE06-D3(BJ)": 7.81}}], "vibrations_at_its_top": {"method": "r²SCAN+rVV10, harmonic, with imaginary wavenumbers written as negative", "moving_atoms": "C4H3N4O6Si", "zero_point_energy_less_the_reactants_eV": -0.09, "wavenumbers_per_cm": [3535, 2706, 2380, 2341, 2328, 2324, 1783, 1450, 1445, 1424, 1374, 1241, 1078, 987, 878, 859, 777, 759, 707, 694, 652, 642, 630, 626, 622, 614, 605, 580, 534, 518, 492, 422, 401, 377, 369, 330, 250, 219, 185, 166, 152, 132, 120, 101, 100, 68, 64, 48, 43, 37, 29, 19, 11, -425]}, "positions_Å": {"the saddle": "Si72 8.23 6.54 14.74; Si74 7.32 1.93 14.81; O96 7.91 5.24 15.72; H97 7.45 5.21 16.76; O98 7.13 2.97 16.02; H99 7.64 4.27 15.53; Si102 5.96 3.07 17.39; O103 6.43 5.97 19.74; C104 6.57 5.31 18.81; N105 6.79 4.65 17.79; O106 7.41 -0.65 17.60; C107 6.97 0.43 17.74; N108 6.52 1.52 17.94; O109 2.39 3.91 15.93; C110 3.50 3.58 16.14; N111 4.63 3.23 16.28; O112 3.63 2.12 20.45; C113 4.29 2.66 19.65; N114 4.95 3.28 18.86", "the surface after the step": "Si72 8.41 6.54 14.69; Si74 7.36 1.94 14.79; O96 7.27 5.86 15.64; O98 7.23 3.00 16.02; H99 7.05 4.96 15.38; Si102 6.53 3.11 17.47; O106 6.90 -0.71 17.76; C107 6.72 0.42 17.95; N108 6.52 1.58 18.21; O109 3.01 4.77 16.53; C110 3.98 4.22 16.89; N111 4.93 3.62 17.29; O112 8.49 6.25 18.60; C113 7.94 5.24 18.48; N114 7.39 4.17 18.45"}}], "rates": {"about": "Rates are by transition-state theory, from each named method's energies on r²SCAN+rVV10's structures, with a value for each temperature. The spread is the range of the methods' logarithms. rev-vdW-DF2 and optB88-vdW are close kin, so their agreement shows little. Gases are ideal, with their translation, rigid rotation, symmetry number and spin. Calculated vibrations are r²SCAN+rVV10's harmonic ones, of the whole molecule and of the surface's light atoms that it engages. A small imaginary one counts as real, and any under 50 cm⁻¹ is raised to that. Every site is taken to cover 0.2 nm², to match the calculated one, to ignore its neighbours and to trap each molecule that strikes it while it's empty. Desorption follows from that by detailed balance. “At once” marks a constant over kT/h, about 10¹³ s⁻¹, where this theory fails and no spread is given. A reaction's rate is how fast an unreacted site is converted for good, if that were its only reaction. A product can fall back until its by-product leaves, or until a further step uses it up, which is assumed to take a second. Only the time that a site spends unreacted is counted, so a rate can exceed that step's. The rate includes the wait for a molecule, so it can't exceed the collisions, and methods that all reach that limit may still differ on the barrier. Tunnelling, other conformers and a weakly bound molecule's free gliding are left out, so the spread isn't the whole error. These are single steps on an ideal face, and not rates of growth.", "celsius": [150, 250, 350, 450], "gas_pressure_Pa": 10, "log10_collisions_with_a_site_per_second": [4.3, 4.2, 4.2, 4.1], "the_whole_molecule": {"vibrations": "calculated", "entropy_of_adsorption_J_per_mol_K_at_250_C_and_1_bar": -227, "desorption": {"log10_prefactor_per_second_at_250_C": 19.9, "arrhenius_activation_energy_eV_at_250_C": {"r²SCAN+rVV10": 1.03, "rev-vdW-DF2": 0.84, "optB88-vdW": 1.21, "HSE06-D3(BJ)": 1.09, "ωB97M-V": 1.09}, "log10_rate_constant_per_second": {"r²SCAN+rVV10": [7.5, 9.9, 11.5, 12.6], "rev-vdW-DF2": [9.8, 11.8, 13.1, "at once"], "optB88-vdW": [5.5, 8.2, 10.1, 11.4], "HSE06-D3(BJ)": [6.9, 9.4, 11.0, 12.2], "ωB97M-V": [6.9, 9.4, 11.0, 12.2], "spread": [4.3, 3.6, 3.0, null]}}, "log10_share_of_sites_taken_if_it_did_not_react": {"r²SCAN+rVV10": [-3.3, -5.7, -7.3, -8.5], "rev-vdW-DF2": [-5.6, -7.5, -8.9, -9.8], "optB88-vdW": [-1.2, -4.0, -5.9, -7.3], "HSE06-D3(BJ)": [-2.6, -5.2, -6.9, -8.1], "ωB97M-V": [-2.6, -5.2, -6.9, -8.1], "spread": [4.4, 3.5, 3.0, 2.5]}}, "reactions": [{"equation": "O–H* + Si(NCO)₄ → O–Si(NCO)₃* + HNCO", "vibrations": "calculated", "over_its_transition_state_from_the_bound_molecule": {"log10_prefactor_per_second_at_250_C": 12.1, "arrhenius_activation_energy_eV_at_250_C": {"r²SCAN+rVV10": 1.22, "rev-vdW-DF2": 1.12, "optB88-vdW": 1.34, "HSE06-D3(BJ)": 1.28, "ωB97M-V": 1.41}, "log10_rate_constant_per_second": {"r²SCAN+rVV10": [-2.4, 0.4, 2.3, 3.6], "rev-vdW-DF2": [-1.2, 1.4, 3.1, 4.3], "optB88-vdW": [-3.9, -0.8, 1.3, 2.8], "HSE06-D3(BJ)": [-3.2, -0.3, 1.7, 3.2], "ωB97M-V": [-4.7, -1.5, 0.7, 2.3], "spread": [3.5, 2.9, 2.4, 2.0]}}, "log10_reverse_rate_constant_per_second": {"r²SCAN+rVV10": [-2.1, 0.6, 2.4, 3.7], "rev-vdW-DF2": [-1.4, 1.1, 2.8, 4.1], "optB88-vdW": [-2.8, 0.0, 1.9, 3.3], "HSE06-D3(BJ)": [-2.1, 0.5, 2.4, 3.7], "ωB97M-V": [-3.8, -0.8, 1.2, 2.6], "spread": [2.4, 1.9, 1.6, 1.5]}, "desorption_of_its_by_product": {"log10_prefactor_per_second_at_250_C": 16.8, "arrhenius_activation_energy_eV_at_250_C": {"r²SCAN+rVV10": 0.49, "rev-vdW-DF2": 0.42, "optB88-vdW": 0.5, "HSE06-D3(BJ)": 0.48, "ωB97M-V": 0.46}, "log10_rate_constant_per_second": {"r²SCAN+rVV10": [11.0, 12.1, 12.8, "at once"], "rev-vdW-DF2": [11.7, 12.7, "at once", "at once"], "optB88-vdW": [10.8, 12.0, 12.7, "at once"], "HSE06-D3(BJ)": [11.1, 12.2, 12.9, "at once"], "ωB97M-V": [11.4, 12.4, 13.1, "at once"], "spread": [0.9, 0.7, null, null]}}, "log10_chance_that_a_colliding_molecule_reacts_before_it_leaves": {"r²SCAN+rVV10": [-9.9, -9.5, -9.2, -9.0], "rev-vdW-DF2": [-11.0, -10.4, -10.0, -9.6], "optB88-vdW": [-9.3, -9.1, -8.8, -8.6], "HSE06-D3(BJ)": [-10.1, -9.6, -9.3, -9.1], "ωB97M-V": [-11.6, -10.9, -10.4, -10.0], "spread": [2.3, 1.8, 1.6, 1.4]}, "log10_rate_per_site_per_second": {"r²SCAN+rVV10": [-5.6, -5.3, -5.0, -4.8], "rev-vdW-DF2": [-6.7, -6.2, -5.8, -5.5], "optB88-vdW": [-5.1, -4.8, -4.7, -4.5], "HSE06-D3(BJ)": [-5.8, -5.4, -5.1, -4.9], "ωB97M-V": [-7.3, -6.7, -6.2, -5.8], "spread": [2.2, 1.9, 1.5, 1.3]}}]}, "run_times": ["placing of the adsorbate's starts, by geometry alone: 4 s on 4 vCPUs (AMD EPYC).", "relaxations with a learned potential, and not DFT, 2 runs (114 atoms): 1 to 54 s each on one shared H100.", "anneals by molecular dynamics, and relaxations with a learned potential, and not DFT, 2 runs (110 to 114 atoms): 31 to 78 s each on one shared H100.", "search for poses with the learned potential PET-MAD-S 1.6.0 and D3 (114 atoms): 1,916 s on 16 vCPUs (AMD EPYC).", "r²SCAN+rVV10 relaxation, with the learned potential PET-MAD choosing the steps, 13 runs (101 to 114 atoms): 36 to 299 s each on 16 vCPUs (AMD EPYC, Intel Xeon).", "r²SCAN+rVV10 single point, with a search for lower electronic states, 11 runs (101 to 114 atoms): 47 to 174 s each on 16 vCPUs (AMD EPYC, Intel Xeon).", "r²SCAN+rVV10 relaxation of a molecule in the DFT code, with the learned potential PET-MAD choosing the steps, 2 runs (4 to 13 atoms): 17 to 42 s each on 8 vCPUs (AMD EPYC).", "r²SCAN+rVV10 single point of a molecule in the DFT code, with a search for lower electronic states, 2 runs (4 to 13 atoms): 17 to 39 s each on 8 vCPUs (AMD EPYC).", "search for the step's paths with the learned potential PET-MAD and D3(BJ) (114 atoms): 3,372 s on 16 vCPUs (Intel Xeon).", "first guesses at the step's saddles with the learned potential PET-MAD and D3(BJ) (114 atoms): 352 s on 16 vCPUs (Intel Xeon).", "searches for saddles and their ends with a learned potential, and not DFT, 3 runs (114 atoms): 60 to 180 s each on one shared H100.", "turning groups about their bonds, with no energies: 3 s on 4 vCPUs (Intel Xeon).", "checks of the proposed structures with the learned potential PET-MAD and D3(BJ) (114 atoms): 273 s on 8 vCPUs (AMD EPYC).", "r²SCAN+rVV10 search for saddles and their ends in the DFT code, with the learned potential PET-MAD choosing the steps (114 atoms): 1,052 s on 32 vCPUs (AMD EPYC).", "rev-vdW-DF2 single point of a molecule in the DFT code, with a search for lower electronic states, 2 runs (4 to 13 atoms): 12 to 60 s each on 8 vCPUs (AMD EPYC, Intel Xeon).", "optB88-vdW single point of a molecule in the DFT code, with a search for lower electronic states, 2 runs (4 to 13 atoms): 21 to 60 s each on 8 vCPUs (AMD EPYC, Intel Xeon).", "HSE06-D3(BJ) single point of a molecule in the DFT code, with a search for lower electronic states (13 atoms): 37 s on 16 vCPUs (AMD EPYC).", "ωB97M-V single point of a molecule in the DFT code, with a search for lower electronic states (13 atoms): 242 s on 16 vCPUs (Intel Xeon).", "HSE06-D3(BJ) single point of a molecule in the DFT code, with a search for lower electronic states (4 atoms): 13 s on 8 vCPUs (AMD EPYC).", "ωB97M-V single point of a molecule in the DFT code, with a search for lower electronic states (4 atoms): 42 s on 8 vCPUs (AMD EPYC).", "rev-vdW-DF2 single point, with a search for lower electronic states, 3 runs (101 to 114 atoms): 30 to 90 s each on 16 vCPUs (AMD EPYC).", "optB88-vdW single point, with a search for lower electronic states, 3 runs (101 to 114 atoms): 29 to 137 s each on 16 vCPUs (AMD EPYC, Intel Xeon).", "HSE06-D3(BJ) single point, with a search for lower electronic states (101 atoms): 13 s on one H200.", "ωB97M-V single point, with a search for lower electronic states (101 atoms): 31 s on one H200.", "rev-vdW-DF2 single points on 4 structures in the DFT code, with a search for lower electronic states (114 atoms): 343 s on 16 vCPUs (AMD EPYC).", "optB88-vdW single points on 4 structures in the DFT code, with a search for lower electronic states (114 atoms): 390 s on 16 vCPUs (Intel Xeon).", "HSE06-D3(BJ) single points on 4 structures in the DFT code, with a search for lower electronic states (114 atoms): 788 s on 16 vCPUs (AMD EPYC).", "ωB97M-V single points on 4 structures in the DFT code, with a search for lower electronic states (114 atoms): 4,083 s on 16 vCPUs (AMD EPYC).", "r²SCAN+rVV10 force constants by finite differences in the DFT code, 11 runs (101 to 114 atoms): 130 to 1,924 s each on 16 vCPUs (AMD EPYC, Intel Xeon).", "r²SCAN+rVV10 force constants by finite differences in the DFT code, 2 runs (4 to 13 atoms): 174 to 1,872 s each on 8 vCPUs (Intel Xeon).", "HSE06-D3(BJ) single point, with a search for lower electronic states, 2 runs (101 to 114 atoms): 524 to 530 s each on 16 vCPUs (Intel Xeon).", "ωB97M-V single point, with a search for lower electronic states, 2 runs (101 to 114 atoms): 1,344 to 2,713 s each on 16 vCPUs (Intel Xeon)."]}